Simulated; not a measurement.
{"formula": "Pd4AgAl", "space_group": "P4/mmm", "property": "relaxed structure and formation energy", "method": {"name": "r²SCAN", "program": "dft", "known_error": "On alloys and other crystals with few anions or none in our tests, it missed measured formation enthalpies by 0.05 eV per atom and volumes by 1.5% on average. Its competing phases and elements may have used any of our builds. Put on one zero, their energies agreed within 0.13 meV per atom in nine of ten, but about one magnetic run in fifty ended in another state."}, "notes": ["A learned potential took the relaxation's first steps, and DFT finished it. No distortion of lower symmetry was looked for, except any that an order of spins or orbitals brings, so the crystal may be unstable against one.", "The hull is built from a list of measured and predicted phases of these elements, in the same method. Most of those were relaxed by a learned potential and then loosely by DFT, which in a few left the potential's cell as it was.", "In our tests the cohesive energies of 22 transition metals missed by 0.4 eV per atom on average, and a compound carries its elements' errors in proportion.", "The states at the Fermi level are averaged over about 0.1 eV.", "A label such as Pd1 counts that element's sites, in the structure's order.", "The formation energy is relative to fcc Pd (ferromagnetic in r²SCAN, unlike the real metal; the moments lower that metal by about 10 meV per Pd atom), fcc Ag and fcc Al.", "Our list of phases has no other structure of this formula, so none was compared."], "values": {"formation_energy_eV_per_atom": -0.427, "energy_above_hull_meV_per_atom": 34, "cohesive_energy_eV_per_atom": 4.24, "band_gap_eV": 0.0, "states_at_fermi_level_per_eV_per_atom": 0.41, "unenhanced_sommerfeld_coefficient_mJ_per_K2_per_mol_of_atoms": 0.96, "density_g_per_cm3": 10.36, "volume_Å3_per_atom": 14.98, "magnetic_order": "none", "dimensions_of_bonding": 3, "is_polar": false, "nearest_neighbours_Å": {"Pd–Al": 2.56, "Pd–Pd": 2.81, "Pd–Ag": 2.82}, "neighbours": {"Pd1": "4 Al at 2.56 Å and 8 Pd (4 at 2.81 and 4 at 2.87 Å)", "Pd2": "8 Pd (4 at 2.81 and 4 at 2.87 Å) and 4 Ag at 2.82 Å [cuboctahedron]", "Ag": "8 Pd at 2.82 Å and 4 Ag at 2.87 Å [cuboctahedron]", "Al": "8 Pd at 2.56 Å and 4 Al at 2.87 Å [distorted cuboctahedron]"}, "lowest_mixture_of_other_formulas": [{"formula": "Pd5Al", "space_group": "Pnma", "share_of_atoms": 0.444, "formation_energy_eV_per_atom": -0.463, "structure_is_from": "the Materials Project"}, {"formula": "Pd13Al5", "space_group": "C2/m", "share_of_atoms": 0.333, "formation_energy_eV_per_atom": -0.714, "structure_is_by_analogy": true}, {"formula": "PdAg3", "space_group": "P4/mmm", "share_of_atoms": 0.222, "formation_energy_eV_per_atom": -0.075, "structure_is_by_analogy": true}], "energy_above_that_mixture_meV_per_atom": 34}, "structure": {"cell": {"a": 2.869, "c": 10.921}, "sites": [["Pd", "2g", 0, 0, 0.3576], ["Pd", "2h", 0.5, 0.5, 0.1794], ["Ag", "1a", 0, 0, 0], ["Al", "1d", 0.5, 0.5, 0.5]], "relaxed_in": "r²SCAN", "before_relaxation": {"source": "a calculated one from the Alexandria database", "space_group": "P4/mmm", "cell": {"a": 2.886, "c": 11.124}, "sites": [["Pd", "2g", 0, 0, 0.358], ["Pd", "2h", 0.5, 0.5, 0.1801], ["Ag", "1a", 0, 0, 0], ["Al", "1d", 0.5, 0.5, 0.5]]}}, "notes_on_the_results": {"notes": ["No lower state came from starting with parallel or opposed spins."]}, "run_times": {"relaxation_and_ground_state": ["The learned potential PET-MAD, first guess at the structure, which DFT may not use (6 atoms): 14 s on 4 vCPUs (AMD EPYC).", "r²SCAN single point, 13 runs: from 5 s (6 atoms, 392 k-points, spin-polarised, light settings) to 18 s (12 atoms, 196 k-points, spin-polarised, light settings) on 4 vCPUs (AMD EPYC), summing to 2.4 min.", "r²SCAN relaxation (6 atoms, 400 k-points, 5 steps): 13 s on 4 vCPUs (AMD EPYC).", "r²SCAN relaxation (6 atoms, 972 k-points, 4 steps): 8 s on 16 vCPUs (AMD EPYC).", "r²SCAN single point with band energies (6 atoms, 484 k-points, bands at 241 k-points): 15 s on 4 vCPUs (AMD EPYC).", "Together these used 15 vCPU-minutes."]}}